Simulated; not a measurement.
{"formula": "CsO2", "space_group": "C2/m", "property": "relaxed structure and ground state", "method": {"name": "vdW-DF2", "program": "VASP 6.6.1", "in_general": "The crystal is relaxed with density functional theory in VASP, a plane-wave PAW code, using vdW-DF2, a nonlocal van der Waals functional, with spin. DFT starts from a learned potential's guess (PET-MAD or PET-OMat) where that lies near the starting structure, and from the starting structure too where the guess goes far. A few collinear magnetic orders are tried wherever a moment survives, and the relaxation keeps the starting symmetry unless such an order lowers it. All this is at 0 K, for perfectly ordered crystals, without zero-point energy, spin–orbit coupling or a Hubbard U. VASP gives the energies, forces and stresses, and our own optimiser moves the atoms and the cell, with the stress corrected for the finite cutoff."}, "values": {"volume_Å3_per_atom": 24.86, "density_g_per_cm3": 3.67, "formation_energy_eV_per_atom": -1.102, "band_gap_eV": 0.18, "least_direct_gap_eV": 0.41, "magnetic_order": "antiferromagnetic", "net_spin_moment_μB_per_formula_unit": 0.0, "largest_atomic_spin_moment_μB": 0.31}, "structure": {"cell": {"a": 8.54, "b": 4.677, "c": 4.268, "beta": 118.97}, "sites": [["Cs", "2a", 0, 0, 0], ["O", "4i", 0.4078, 0, 0.4094]], "relaxed_in": "vdW-DF2", "starting_structure": "a calculated one from the Materials Project", "before_relaxation": {"space_group": "I4/mmm", "cell": {"a": 4.366, "c": 7.254}, "sites": [["Cs", "2a", 0, 0, 0], ["O", "4e", 0, 0, 0.4077]]}}, "notes_on_the_results": {"notes": ["Relaxed CsO₂: space group C2/m, 3 atoms in the primitive cell, 24.86 Å³ per atom, 3.67 g/cm³", "The crystal began in space group I4/mmm with 3 atoms in the primitive cell, and lost some of that symmetry.", "Neighbours: Cs has 10 O (2 at 3.05 and 8 at 3.24 Å). O has 1 O at 1.38 Å and 5 Cs (1 at 3.05 and 4 at 3.24 Å).", "Formation energy: −1.102 eV per atom, from bcc Cs (space group Im-3m) and O₂ molecules.", "Magnetism: antiferromagnetic, with no net moment. Spins are parallel out to 3.92 Å, and opposed in all of the O–O pairs at 3.98 Å and in all at 4.27 Å. The moments within atomic spheres, whose radii are about 0.4 of each atom's shortest bond and so grow with it, are O ±0.31 μB.", "This is the lowest state found from six collinear starts. On the structure relaxed from parallel spins, rougher runs with fewer k-points give the states these energies in meV per O, by the share of O–O pairs that are opposed: parallel, 0; this order (half at 3.92 Å and half at 4.46 Å), +16.5; half at 3.92 Å and all at 4.46 Å, +18.0; all at 3.92 Å and none at 4.46 Å, +38. With each relaxed and with the full k-points, this state lies 3.7 meV per O below parallel spins. The list leaves out further states, from +59 up.", "This order ends lower than in the list, after a relaxation that strains the crystal by up to 4.7%.", "Band gap (vdW-DF2): 0.18 eV, indirect. The least direct gap is 0.41 eV. That is in the zone of the magnetic cell, which is twice as large as the crystal's primitive cell and folds its bands."]}, "run_times": {"this_calculation": ["VASP, vdW-DF2 single point, 11 runs: from 7 s (3 atoms, 200 k-points, light settings) to 4.5 min (12 atoms, 64 k-points, spin-polarised, light settings) on 16 vCPUs, summing to 13 min.", "The learned potential PET-OMat, finite-difference Hessian to precondition DFT's relaxation, 3 runs: from 10 s to 12 s (both of those: 3 atoms) on 4 vCPUs (AMD EPYC), summing to 33 s.", "VASP, vdW-DF2 relaxation, 3 runs (spin-polarised): from 87 s (3 atoms, 245 k-points, 4 steps) to 8.1 min (6 atoms, 128 k-points, 7 steps) on 16 vCPUs, summing to 12 min.", "VASP, vdW-DF2 single point with band energies (6 atoms, 864 k-points, bands at 303 k-points, spin-polarised): 3.1 min on 16 vCPUs (AMD EPYC).", "Together these used 7.6 vCPU-hours."]}}